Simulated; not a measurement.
{"material": "amorphous SiO₂/largely crystalline HfO₂ with an oxide layer of 75% Te and 25% Sr", "family": "dipole layers between amorphous silica and largely crystalline hafnia", "design": {"dopant": "Sr", "codopant": "Te", "share": 75}, "added_cations_1e14_per_cm2": {"Sr": 1.81, "Te": 5.44}, "method": "Learned potentials made this structure. NEP89 quenched the two films, and PET-MAD relaxed them, and then, with every mass set to 25 u, melted the middle of the stack at 5000 K, held it at 3200 K for 4.5 ps, cooled it to 1400 K in 9 ps and then to 100 K, and relaxed it. r²SCAN at 500 eV (PAW, Γ point, dipole correction) then relaxed it for up to 12 steps, towards 0.12 eV/Å. Atoms tagged 0 stayed where the potentials put them, and those tagged 2 moved as one body. The undoped stacks' and crystalline oxides' values were calculated beforehand in the DFT code, with the same PAW files. A threshold shift is the vacuum step of a blank, which is the same stack with a layer of HfO₂, less this stack's.", "check_against_measurements": "This method missed its check: for six elements, differences between mean shifts were 0.32 V off, where 0.25 was allowed and predicting no change gives 0.44. That supports a large change's direction, and not its size. The other quantities are unchecked. Measured with Sr alone, in other stacks: the most negative of five caps of unknown dose (Kirsch et al., Applied Physics Letters, 2008), whose shifts were 0.25 to 0.6 V in size (Sivasubramani et al., VLSI Symposium 2007). No measured shift was compared for Te.", "limits": "There is no silicon channel, gate metal or fixed charge, and the layer was put at the interface by hand. The potentials have no explicit long-range electrostatics. PET-MAD's energies favour large dipoles more than r²SCAN's do, so it probably exaggerates differences between layers. The slab's free faces can set its gap. The melt's height is fixed by an assumed volume for each oxide, which the added thickness mostly repeats.", "note": "This is one small glass. Its step scatters from glass to glass by 0.6 to 1.2 V, depending on the layer, so only the mean of many is a prediction. A state's shares are as the DFT code divides it among the atoms, and another division would give other shares.", "zero_of_the_shifts": "The blank only adds HfO₂ to HfO₂, which should shift nothing, yet its vacuum step lies 0.26 ± 0.05 V from that of the stack with no layer, for an unknown cause. So the zero of these shifts is unsure by about that much, and those from the blank were mostly more negative than the measured ones.", "threshold_shift_of_all_cells_V": {"mean": -0.873, "standard_error": 0.079, "cells": 127, "mean_from_the_stack_with_no_layer": -0.61}, "r2SCAN": {"vacuum_step_hafnia_less_silica_eV": -0.896, "slab_gap_eV": 2.773, "highest_filled_state_shares": {"Si": 0.0, "O": 0.95, "Hf": 0.05, "Te": 0.0, "Sr": 0.0}, "lowest_empty_state_shares": {"Si": 0.02, "O": 0.4, "Hf": 0.03, "Te": 0.55, "Sr": 0.0}, "threshold_shift_V": -0.578, "largest_force_left_eV_per_angstrom": 0.117, "dopants": {"Sr": {"effective_coordination_number": 4.27, "oxygen_bond_angstrom": 2.446, "share_of_its_oxygens_on_Si": 0.11, "share_of_its_oxygens_on_Hf": 0.78}, "Te": {"effective_coordination_number": 3.29, "oxygen_bond_angstrom": 1.92, "share_of_its_oxygens_on_Si": 0.22, "share_of_its_oxygens_on_Hf": 0.61}}, "Si_O_Si_bridges": 45, "oxygens_on_one_Si": 6, "O_O_bonds": 0}, "structure_from_the_learned_potentials": {"cell_angstrom": [10.5, 10.5, 30.0], "elements": "Si Si O O O O O Si O O Si O O O Si O O O Si O O Si Si O O O O Si O O O O Si O Si O Si O Si O O O O O Si O Si Si Si O O Si Si O O O O O O Si O O O O O Si O Si Si O Si O O O O Hf O Hf Hf Hf O O O O O O Hf Hf Hf O O O Hf Hf Hf O O O O O Hf O O O O Hf Hf O O Hf O Hf O O O Hf Hf O O O Hf Hf O O Hf O Hf Hf O Hf O Hf O O O O O O O O O O O O Te O Sr Te O O Te O O O O Te O O Sr O O O O O Te Te", "tags": "0001110101000000110010010001101100011110110111111000000001011011000101102221221221121121121221121121222211112222121212121211112221221111111122221111111111111111111111", "positions_angstrom": [[7.484, 8.54, 6.259], [7.099, 0.85, 6.247], [1.597, 6.34, 5.916], [6.814, 7.005, 12.377], [5.385, 0.044, 11.82], [8.091, 10.164, 11.555], [4.735, 9.194, 8.925], [1.485, 9.773, 11.143], [6.748, 2.186, 5.381], [1.006, 0.695, 10.569], [2.865, 2.581, 6.384], [6.34, 3.605, 7.491], [8.898, 7.745, 6.305], [1.711, 3.65, 5.947], [1.023, 4.974, 6.558], [5.766, 0.5, 7.147], [4.65, 6.367, 11.038], [8.245, 4.426, 12.17], [5.43, 6.338, 6.022], [4.28, 2.982, 5.744], [7.018, 2.121, 11.543], [6.027, 9.98, 8.397], [9.657, 0.68, 8.077], [10.082, 2.787, 11.46], [5.428, 6.012, 7.637], [2.886, 7.628, 7.873], [1.308, 4.886, 8.16], [4.418, 4.804, 11.386], [1.573, 6.271, 10.351], [9.919, 5.189, 6.366], [6.648, 0.371, 9.569], [0.353, 5.223, 12.416], [6.574, 5.019, 8.274], [10.076, 2.051, 8.872], [5.82, 3.424, 5.95], [1.73, 3.112, 10.116], [6.781, 0.567, 11.17], [2.973, 4.858, 12.205], [1.748, 5.899, 11.911], [6.456, 7.503, 5.592], [3.669, 1.348, 10.402], [9.84, 4.97, 10.036], [7.07, 8.876, 7.807], [2.148, 7.354, 12.588], [7.008, 3.413, 12.536], [6.654, 5.221, 9.901], [9.733, 4.378, 11.557], [3.892, 0.77, 11.951], [9.112, 9.233, 10.628], [3.097, 2.569, 7.983], [2.08, 8.963, 5.787], [1.762, 10.338, 6.618], [2.645, 7.499, 6.268], [8.332, 1.097, 7.267], [2.472, 10.2, 8.061], [7.482, 9.965, 5.447], [10.321, 6.966, 8.317], [2.359, 8.833, 10.167], [4.007, 6.961, 5.579], [0.508, 5.792, 9.246], [2.637, 10.142, 12.277], [2.395, 1.121, 5.863], [9.405, 10.012, 9.204], [4.213, 3.889, 10.052], [0.201, 0.15, 6.947], [9.241, 6.435, 7.196], [7.943, 5.784, 7.887], [0.442, 2.153, 10.249], [3.154, 8.936, 8.795], [0.047, 9.062, 11.448], [3.208, 2.697, 9.599], [5.884, 4.93, 5.294], [5.561, 4.138, 22.689], [5.563, 7.638, 22.682], [8.088, 0.644, 22.883], [7.661, 9.288, 19.257], [8.085, 7.643, 22.88], [4.304, 0.638, 24.266], [5.674, 0.676, 20.637], [9.554, 4.14, 24.278], [2.834, 7.635, 22.873], [7.704, 8.547, 14.83], [6.452, 5.778, 21.03], [0.314, 0.651, 22.685], [1.275, 0.81, 18.779], [2.158, 5.654, 21.012], [4.306, 4.136, 24.272], [7.942, 2.315, 19.038], [8.212, 7.127, 16.596], [5.594, 2.39, 24.646], [7.388, 5.936, 15.049], [0.31, 4.138, 22.695], [9.554, 7.641, 24.267], [7.736, 5.574, 19.515], [0.548, 4.023, 20.467], [3.155, 2.384, 24.701], [1.506, 9.504, 21.068], [3.631, 5.384, 16.84], [0.346, 9.393, 24.629], [1.53, 3.84, 18.843], [1.722, 9.389, 23.162], [0.312, 7.637, 22.684], [2.838, 0.641, 22.876], [3.155, 9.386, 24.687], [1.761, 6.017, 15.006], [0.4, 0.534, 20.508], [4.868, 4.13, 17.917], [3.898, 2.474, 17.496], [8.404, 5.896, 24.7], [9.558, 0.642, 24.27], [5.565, 0.648, 22.687], [1.718, 2.388, 23.175], [5.558, 8.806, 18.908], [5.594, 9.389, 24.634], [1.619, 2.329, 21.046], [6.97, 5.891, 23.172], [2.674, 2.126, 19.065], [8.086, 4.141, 22.892], [5.845, 3.851, 16.252], [3.156, 5.891, 24.698], [4.356, 5.181, 21.02], [6.973, 9.393, 23.17], [6.195, 0.112, 15.886], [8.246, 5.269, 17.427], [7.813, 3.911, 15.797], [6.852, 2.235, 20.987], [4.303, 7.636, 24.262], [1.718, 5.885, 23.174], [8.407, 9.392, 24.698], [6.207, 7.299, 14.209], [0.345, 5.893, 24.646], [6.97, 2.392, 23.177], [8.255, 2.368, 17.052], [3.867, 1.812, 13.117], [6.9, 0.639, 18.904], [5.91, 7.358, 16.594], [9.553, 5.398, 20.207], [6.726, 3.902, 18.92], [4.153, 3.675, 19.93], [1.763, 3.63, 15.759], [8.406, 2.391, 24.706], [5.594, 5.89, 24.638], [0.346, 2.388, 24.649], [2.835, 4.137, 22.889], [0.451, 5.154, 16.336], [9.655, 2.459, 20.039], [4.826, 1.845, 15.212], [3.204, 4.7, 15.094], [10.11, 6.99, 16.191], [9.73, 4.347, 15.195], [3.043, 8.091, 14.098], [4.739, 8.823, 13.775], [9.452, 9.753, 19.93], [8.091, 7.382, 18.766], [4.185, 6.531, 14.396], [7.959, 10.319, 15.625], [3.909, 0.861, 19.974], [8.338, 9.296, 17.187], [0.376, 7.616, 20.257], [8.441, 7.78, 10.416], [6.811, 9.514, 21.054], [5.587, 4.221, 12.361], [7.171, 2.941, 14.076], [4.834, 6.083, 19.023], [4.567, 7.65, 17.877], [6.457, 7.122, 10.539]]}, "structure_after_r2SCAN": {"cell_angstrom": [10.5, 10.5, 30.0], "elements": "Si Si O O O O O Si O O Si O O O Si O O O Si O O Si Si O O O O Si O O O O Si O Si O Si O Si O O O O O Si O Si Si Si O O Si Si O O O O O O Si O O O O O Si O Si Si O Si O O O O Hf O Hf Hf Hf O O O O O O Hf Hf Hf O O O Hf Hf Hf O O O O O Hf O O O O Hf Hf O O Hf O Hf O O O Hf Hf O O O Hf Hf O O Hf O Hf Hf O Hf O Hf O O O O O O O O O O O O Te O Sr Te O O Te O O O O Te O O Sr O O O O O Te Te", "tags": "0001110101000000110010010001101100011110110111111000000001011011000101102221221221121121121221121121222211112222121212121211112221221111111122221111111111111111111111", "positions_angstrom": [[7.484, 8.54, 6.259], [7.099, 0.85, 6.247], [1.597, 6.34, 5.916], [6.803, 6.942, 12.385], [5.368, -0.014, 11.851], [8.076, 10.14, 11.556], [4.735, 9.194, 8.925], [1.48, 9.758, 11.138], [6.748, 2.186, 5.381], [0.994, 0.667, 10.54], [2.865, 2.581, 6.384], [6.34, 3.605, 7.491], [8.898, 7.745, 6.305], [1.711, 3.65, 5.947], [1.023, 4.974, 6.558], [5.766, 0.5, 7.147], [4.638, 6.331, 11.061], [8.215, 4.362, 12.17], [5.43, 6.338, 6.022], [4.28, 2.982, 5.744], [6.971, 2.088, 11.525], [6.027, 9.98, 8.397], [9.657, 0.68, 8.077], [10.077, 2.754, 11.454], [5.428, 6.012, 7.637], [2.886, 7.628, 7.873], [1.308, 4.886, 8.16], [4.397, 4.768, 11.406], [1.547, 6.252, 10.369], [9.919, 5.189, 6.366], [6.632, 0.356, 9.581], [0.315, 5.179, 12.418], [6.574, 5.019, 8.274], [10.076, 2.051, 8.872], [5.82, 3.424, 5.95], [1.737, 3.085, 10.12], [6.754, 0.528, 11.182], [2.939, 4.811, 12.2], [1.711, 5.853, 11.922], [6.456, 7.503, 5.592], [3.685, 1.315, 10.381], [9.824, 4.946, 10.034], [7.07, 8.876, 7.807], [2.114, 7.287, 12.644], [6.974, 3.355, 12.543], [6.653, 5.225, 9.9], [9.701, 4.338, 11.552], [3.878, 0.744, 11.939], [9.096, 9.215, 10.617], [3.097, 2.569, 7.983], [2.08, 8.963, 5.787], [1.762, 10.338, 6.618], [2.645, 7.499, 6.268], [8.332, 1.097, 7.267], [2.472, 10.2, 8.061], [7.482, 9.965, 5.447], [10.321, 6.966, 8.317], [2.36, 8.812, 10.167], [4.007, 6.961, 5.579], [0.493, 5.778, 9.249], [2.621, 10.148, 12.261], [2.395, 1.121, 5.863], [9.388, 10.005, 9.196], [4.217, 3.862, 10.063], [0.201, 0.15, 6.947], [9.241, 6.435, 7.196], [7.943, 5.784, 7.887], [0.445, 2.133, 10.246], [3.154, 8.936, 8.795], [0.037, 9.044, 11.435], [3.214, 2.672, 9.6], [5.884, 4.93, 5.294], [5.438, 3.785, 22.729], [5.44, 7.285, 22.723], [7.965, 0.292, 22.924], [7.592, 9.0, 19.313], [7.962, 7.29, 22.92], [4.181, 0.285, 24.307], [5.567, 0.329, 20.679], [9.431, 3.787, 24.319], [2.711, 7.282, 22.914], [7.64, 8.336, 14.896], [6.309, 5.42, 21.064], [0.191, 0.298, 22.725], [1.202, 0.466, 18.801], [2.017, 5.307, 21.055], [4.183, 3.783, 24.312], [7.816, 2.015, 19.098], [8.108, 6.887, 16.633], [5.471, 2.037, 24.686], [7.257, 5.729, 15.076], [0.187, 3.785, 22.736], [9.431, 7.288, 24.308], [7.578, 5.286, 19.532], [0.39, 3.669, 20.511], [3.032, 2.031, 24.741], [1.421, 9.151, 21.098], [3.51, 5.089, 16.826], [0.223, 9.04, 24.67], [1.367, 3.51, 18.878], [1.6, 9.036, 23.202], [0.189, 7.284, 22.725], [2.715, 0.288, 22.916], [3.032, 9.033, 24.728], [1.684, 5.757, 14.985], [0.328, 0.181, 20.541], [4.742, 3.856, 17.929], [3.765, 2.205, 17.5], [8.282, 5.543, 24.74], [9.435, 0.289, 24.31], [5.442, 0.295, 22.727], [1.595, 2.035, 23.215], [5.426, 8.578, 18.971], [5.471, 9.036, 24.674], [1.509, 1.993, 21.074], [6.847, 5.538, 23.212], [2.561, 1.826, 19.09], [7.963, 3.788, 22.932], [5.726, 3.568, 16.261], [3.033, 5.538, 24.738], [4.236, 4.845, 21.105], [6.85, 9.04, 23.211], [6.219, -0.077, 15.92], [8.098, 5.024, 17.439], [7.702, 3.665, 15.854], [6.721, 1.905, 21.018], [4.18, 7.282, 24.302], [1.595, 5.532, 23.214], [8.284, 9.039, 24.738], [6.144, 7.118, 14.219], [0.222, 5.54, 24.686], [6.847, 2.039, 23.217], [8.157, 2.104, 17.085], [3.872, 1.817, 13.081], [6.81, 0.336, 18.941], [5.807, 7.174, 16.642], [9.385, 5.037, 20.215], [6.605, 3.597, 18.924], [4.036, 3.419, 19.934], [1.654, 3.375, 15.694], [8.283, 2.038, 24.746], [5.471, 5.537, 24.679], [0.223, 2.035, 24.689], [2.712, 3.784, 22.93], [0.375, 4.907, 16.331], [9.539, 2.094, 20.085], [4.741, 1.556, 15.219], [3.104, 4.428, 15.081], [10.015, 6.713, 16.248], [9.627, 4.119, 15.227], [2.989, 7.832, 14.237], [4.628, 8.664, 13.896], [9.382, 9.4, 19.985], [7.935, 7.096, 18.795], [4.134, 6.298, 14.406], [7.969, 10.092, 15.688], [3.814, 0.609, 20.026], [8.294, 9.049, 17.24], [0.286, 7.252, 20.322], [8.409, 7.766, 10.415], [6.733, 9.173, 21.092], [5.57, 4.197, 12.383], [7.128, 2.824, 14.061], [4.778, 5.824, 19.021], [4.48, 7.408, 17.939], [6.43, 7.099, 10.562]]}, "run_times": ["melt and quench of 2 cells with the learned potential PET-MAD, 64 runs (166 atoms): 2,461 to 4,590 s each on 4 vCPUs (AMD EPYC, Intel Xeon).", "r²SCAN relaxation, 128 runs (166 atoms): 135 to 1,340 s each on 16 vCPUs (AMD EPYC, Intel Xeon).", "HSE06 single point, 3 runs (166 atoms): 553 to 999 s each on 16 vCPUs (AMD EPYC, Intel Xeon)."]}